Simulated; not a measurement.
{"formula": "Ca3Sc2Si3O12", "space_group": "Ia-3d", "property": "electronic permittivity and Born charges", "method": {"name": "HSE06 perturbation theory, with the ions held, on the structure from r²SCAN", "program": "dft", "known_error": "In our tests of HSE06 on 19 crystals without moments, the electronic permittivity was typically 2% from the measured one, and at worst 35% too low."}, "notes": ["The indices and the reflectance, at normal incidence, hold well below the gap and above the vibrations, and the polarisability is by Clausius and Mossotti's relation.", "Tensors have x along a and y in the plane of a and b, and a Born tensor is that of the atom at its site's listed position, with a row for each direction of the field.", "The structure's stability wasn't tested in HSE06.", "The remaining notes are on the crystal's structure and ground state.", "The gap in r²SCAN is typically 20 to 30% too narrow, by our tests."], "structure": {"cell": {"a": 12.242}, "sites": [["Ca", "24c", 0.125, 0, 0.25], ["Sc", "16a", 0, 0, 0], ["Si", "24d", 0.375, 0, 0.25], ["O", "96h", 0.0402, 0.0504, 0.6586]], "relaxed_in": "r²SCAN", "starting_structure": "a measured one from the Crystallography Open Database"}, "values": {"electronic_permittivity": 3.18, "refractive_index": 1.78, "principal_refractive_indices": [1.782, 1.782, 1.782], "birefringence": 0.0, "reflectance_below_the_gap": 0.079, "electronic_polarisability_Å3_per_formula_unit": 23.0, "electronic_permittivity_tensor": [[3.18, 0, 0], [0, 3.18, 0], [0, 0, 3.18]], "born_charges_e": [{"site": "Ca", "mean": 2.39, "tensor": [[2.56, 0, 0], [0, 2.3, 0.16], [0, 0.16, 2.3]]}, {"site": "Sc", "mean": 3.79, "tensor": [[3.79, -0.31, -0.11], [-0.11, 3.79, -0.31], [-0.31, -0.11, 3.79]]}, {"site": "Si", "mean": 3.37, "tensor": [[3.64, 0, 0], [0, 3.24, -0.28], [0, 0.28, 3.24]]}, {"site": "O", "mean": -2.07, "tensor": [[-1.95, 0.07, -0.47], [0.13, -1.66, 0.05], [-0.52, 0.12, -2.6]]}]}, "ground_state": {"method": "r²SCAN", "program": "dft", "energy_above_hull_meV_per_atom": 0, "magnetic_order": "none"}, "run_times": {"this_property": ["HSE06 single point (80 atoms, 2×2×2 k-mesh): 52 s on 16 vCPUs (AMD EPYC).", "HSE06 DFPT permittivity and Born charges with their ground state (80 atoms, 2×2×2 k-mesh, further k-points of its own for the field's response): 2.7 min on 32 vCPUs (AMD EPYC).", "Together these used 99 vCPU-minutes."]}}